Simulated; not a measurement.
{"formula": "Fr2NaMnAs2", "space_group": "Ibam", "property": "relaxed structure and formation energy", "method": {"name": "r²SCAN+rVV10", "program": "dft", "known_error": "On compounds with a large volume per atom in our tests, it missed measured formation enthalpies by 0.06 eV per atom and volumes by 1.7% on average."}, "notes": ["DFT took every step of the relaxation. No distortion of lower symmetry was looked for, except any that an order of spins or orbitals brings, so the crystal may be unstable against one.", "The values with spin–orbit coupling rest on a further run, with no atom moved and the spins started along c. All the others leave it out.", "The hull is built from a list of measured and predicted phases of these elements, in the same method. Most of those were relaxed by a learned potential and then loosely by DFT, which in a few left the potential's cell as it was.", "The states at the Fermi level are averaged over about 0.1 eV.", "Our list of phases has no other structure of this formula, so none was compared.", "Nearly all the compounds of Fr from which the hull is built are copies of like elements' compounds, so a missing competing phase is likelier than usual.", "Francium has no stable isotope, so this crystal is radioactive.", "r²SCAN+rVV10 can give a metal moments that are too large, or that the real one lacks, and can choose the wrong order."], "caution": "Some of these results are doubtful; see the notes after them.", "values": {"formation_energy_eV_per_atom": -0.569, "energy_above_hull_meV_per_atom": 9, "band_gap_eV": 0.0, "states_at_fermi_level_per_eV_per_atom": 0.2, "unenhanced_sommerfeld_coefficient_mJ_per_K2_per_mol_of_atoms": 0.48, "density_g_per_cm3": 5.84, "volume_Å3_per_atom": 31.94, "magnetic_order": "ferromagnetic", "kind_of_order_is_decided_in_this_method": false, "net_moment_μB_per_formula_unit": 4.0, "formation_energy_with_spin_orbit_eV_per_atom": -0.575, "band_gap_with_spin_orbit_eV": 0.0, "states_at_fermi_level_with_spin_orbit_per_eV_per_atom": 0.21, "dimensions_of_bonding": 3, "is_polar": false, "nearest_neighbours_Å": {"Mn–As": 2.54, "Na–As": 2.96, "Fr–As": 3.68}, "neighbours": {"Fr": "5 As at 3.68 to 4.04 Å, 2 Na at 3.69 Å and 2 Mn at 3.85 Å [1 more As at 4.23 Å]", "Na": "4 As at 2.96 Å [NaAs₄, with angles of 91, 111 and 128°]", "Mn": "4 As at 2.54 Å [MnAs₄ tetrahedron, angles 98 to 118°]", "As": "2 Mn at 2.54 Å (82° apart), 2 Na at 2.96 Å and 5 Fr at 3.68 to 4.04 Å"}, "shortest_distances_of_other_pairs_Å": {"Na–Na": 3.35, "Mn–Mn": 3.35, "Na–Mn": 3.48}, "lowest_mixture_of_other_formulas": [{"formula": "FrMnAs", "space_group": "P4/nmm", "share_of_atoms": 0.5, "formation_energy_eV_per_atom": -0.632, "structure_is_by_analogy": true}, {"formula": "Na3As", "space_group": "P6_3/mmc", "share_of_atoms": 0.222, "formation_energy_eV_per_atom": -0.544, "structure_is_from": "the Materials Project"}, {"formula": "Fr5As4", "space_group": "C2/m", "share_of_atoms": 0.214, "formation_energy_eV_per_atom": -0.545, "structure_is_by_analogy": true}, {"formula": "Fr3As", "space_group": "P6_3cm", "share_of_atoms": 0.064, "formation_energy_eV_per_atom": -0.389, "structure_is_by_analogy": true}], "energy_above_that_mixture_meV_per_atom": 9}, "structure": {"cell": {"a": 6.951, "b": 16.47, "c": 6.695}, "sites": [["Fr", "8j", 0.2246, 0.1758, 0], ["Na", "4a", 0, 0, 0.25], ["Mn", "4b", 0.5, 0, 0.25], ["As", "8j", 0.2019, 0.421, 0]], "relaxed_in": "r²SCAN+rVV10", "before_relaxation": {"source": "a guess, made by putting other elements into another crystal's structure, with its cell estimated from like compounds, by learned potentials and a fit to DFT's volumes", "space_group": "Ibam", "cell": {"a": 7.092, "b": 16.689, "c": 6.753}, "sites": [["Fr", "8j", 0.2261, 0.1706, 0], ["Na", "4a", 0, 0, 0.25], ["Mn", "4b", 0.5, 0, 0.25], ["As", "8j", 0.1977, 0.4198, 0]]}}, "notes_on_the_results": {"notes": ["Through its 4 As, Na shares edges with 2 Na and 2 Mn, and corners with 4 Mn. Through its 4 As, Mn shares edges with 2 Na and 2 Mn, and corners with 4 Na. That count leaves out Fr.", "The formation energy is relative to bcc Fr (a calculated form, as the solid has never been made), bcc Na, antiferromagnetic δ-Mn (lower in r²SCAN+rVV10 than its usual form) and grey As.", "The relaxed crystal is itself among the listed phases, one built by analogy with a form of Cs₂NaMnAs₂.", "The magnetic order is undecided, since the lowest states are too close to rank with confidence.", "It has no gap, as the valence and conduction bands overlap, by at least 0.39 eV.", "With spin–orbit coupling it has no gap, as the valence and conduction bands, of both spins together, overlap by at least 0.38 eV. Without it there is none, as they overlap by at least 0.39 eV. The two overlaps come from different k-points, so a change in them needn't all be the coupling's."]}, "run_times": {"relaxation_and_ground_state": ["r²SCAN+rVV10 single point (12 atoms, 32 k-points, spin-polarised): 2.1 min on 4 vCPUs (Intel Xeon).", "r²SCAN+rVV10 single point, 13 runs (spin-polarised): from 33 s (12 atoms, 128 k-points, light settings) to 2.6 min (48 atoms, 24 k-points, light settings) on 16 vCPUs (Intel Xeon), summing to 18 min.", "r²SCAN+rVV10 single point (48 atoms, 64 k-points, spin-polarised): 3.8 min on 32 vCPUs (Intel Xeon).", "r²SCAN+rVV10 relaxation (12 atoms, 120 k-points, spin-polarised, 6 steps): 4.6 min on 16 vCPUs (Intel Xeon).", "r²SCAN+rVV10 single point with band energies, 4 runs (12 atoms, 256 k-points, spin-polarised): from 79 s (bands at 16 k-points) to 2.6 min (bands at 110 k-points) on 16 vCPUs (Intel Xeon), summing to 8.0 min.", "r²SCAN+rVV10 single point with density of states (12 atoms, 64 k-points, 512-point k-mesh for the density of states, spin-polarised): 69 s on 16 vCPUs (Intel Xeon).", "r²SCAN+rVV10+SOC single point with density of states (12 atoms, 64 k-points, 512-point k-mesh for the density of states): 7.1 min on 16 vCPUs (Intel Xeon).", "r²SCAN+rVV10+SOC single point with band energies (12 atoms, 64 k-points, bands at 20 k-points): 3.2 min on 16 vCPUs (Intel Xeon).", "Together these used 13 vCPU-hours."]}}